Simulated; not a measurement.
{"formula": "Ba3FeN3", "space_group": "P6_3/m", "property": "relaxed structure and formation energy", "method": {"name": "r²SCAN", "program": "dft", "known_error": "On compounds other than oxides and halides in our tests, it missed measured formation enthalpies by 0.06 eV per atom and volumes by 1.6% on average. Its competing phases and elements may have used one too. Put on one zero, their energies agreed within 0.13 meV per atom in nine of ten, but about one magnetic run in fifty ended in another state."}, "notes": ["A learned potential took the relaxation's first steps, and DFT finished it. No distortion of lower symmetry was looked for, except any that an order of spins or orbitals brings, so the crystal may be unstable against one.", "The hull is built from a list of measured and predicted phases of these elements, in the same method. Most of those were relaxed by a learned potential and then loosely by DFT, which in a few left the potential's cell as it was.", "In our tests the cohesive energies of 22 transition metals missed by 0.4 eV per atom on average, and a compound carries its elements' errors in proportion.", "The formation energy is relative to bcc Ba, ferromagnetic bcc Fe and N₂ molecules.", "Our list of phases has no other structure of this formula, so none was compared.", "r²SCAN can choose the wrong magnetic order, or give one to a crystal that really has none."], "caution": "Some of these results are doubtful; see the notes after them.", "values": {"formation_energy_eV_per_atom": -0.742, "energy_above_hull_meV_per_atom": 0, "cohesive_energy_eV_per_atom": 4.33, "band_gap_eV": 0.28, "gap_is_direct": false, "least_direct_gap_eV": 0.33, "density_g_per_cm3": 5.36, "volume_Å3_per_atom": 22.57, "magnetic_order": "antiferromagnetic", "kind_of_order_is_decided_in_this_method": true, "net_moment_μB_per_formula_unit": 0.0, "dimensions_of_bonding": 3, "is_polar": false, "nearest_neighbours_Å": {"Fe–N": 1.72, "Ba–N": 2.83}, "neighbours": {"Ba": "5 N (2 at 2.83, 2 at 2.84 and 1 at 3.15 Å)", "Fe": "3 N at 1.72 Å [FeN₃ trigonal plane]", "N": "1 Fe at 1.72 Å and 5 Ba (2 at 2.83, 2 at 2.84 and 1 at 3.15 Å)"}, "shortest_distances_of_other_pairs_Å": {"Ba–Fe": 3.26, "Ba–Ba": 3.85}, "lowest_mixture_of_other_formulas": [{"formula": "Ba8Fe3N8", "space_group": "C2/m", "share_of_atoms": 0.905, "formation_energy_eV_per_atom": -0.69, "structure_is_from": "the Materials Project"}, {"formula": "Ba12N7", "space_group": "P2/m", "share_of_atoms": 0.053, "formation_energy_eV_per_atom": -0.624, "structure_is_from": "our own calculations"}, {"formula": "BaN2", "space_group": "C2/c", "share_of_atoms": 0.042, "formation_energy_eV_per_atom": -0.68, "structure_is_from": "the Materials Project"}], "energy_above_that_mixture_meV_per_atom": -55}, "structure": {"cell": {"a": 8.106, "c": 5.554}, "sites": [["Ba", "6h", 0.3634, 0.0836, 0.25], ["Fe", "2c", "1/3", "2/3", 0.25], ["N", "6h", 0.1293, 0.6822, 0.25]], "relaxed_in": "r²SCAN", "before_relaxation": {"source": "a calculated one from the Materials Project", "space_group": "P6_3/m", "cell": {"a": 8.123, "c": 5.612}, "sites": [["Ba", "6h", 0.3623, 0.0844, 0.25], ["Fe", "2c", "1/3", "2/3", 0.25], ["N", "6h", 0.1295, 0.6826, 0.25]]}}, "notes_on_the_results": {"notes": ["Through its 5 N, Ba shares edges with 6 Ba and 1 Fe, and corners with 8 Ba (Ba–N–Ba 82 to 176°) and 3 Fe. Through its 3 N, Fe shares edges with 3 Ba, and corners with 9 Ba.", "The relaxed crystal is itself among the listed phases, one from the Materials Project, and the Materials Project or the COD lists a sample in its space group.", "The band gap is indirect, from A to H. The least direct gap lies at A.", "Calculated moments can open a gap as narrow as this crystal's in one that is really a metal, as r²SCAN's do in TaSe₂, though a real gap may also be wider."]}, "run_times": {"relaxation_and_ground_state": ["r²SCAN single point, 2 runs (14 atoms): 9 s (175 k-points, light settings) and 14 s (45 k-points, spin-polarised) on 4 vCPUs (AMD EPYC).", "r²SCAN single point, 15 runs (spin-polarised): from 5 s (14 atoms, 175 k-points, light settings) to 29 s (28 atoms, 126 k-points, light settings) on 16 vCPUs (AMD EPYC), summing to 3.3 min.", "r²SCAN relaxation (14 atoms, 175 k-points, spin-polarised, 6 steps): 23 s on 16 vCPUs (AMD EPYC).", "r²SCAN single point with band energies, 2 runs (14 atoms, 175 k-points, spin-polarised): 17 s (bands at 22 k-points) and 23 s (bands at 84 k-points) on 16 vCPUs (AMD EPYC).", "Together these used 71 vCPU-minutes."]}}